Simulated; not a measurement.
{"material": "Cu₃Au(111) on Mo₅Si₃(101) (W₅Si₃ structure)", "family": "metal films on silicides and a germanide", "design": {"metal": "Cu3Au(111)", "substrate": "Mo5Si3(101)"}, "interface": "Cu₃Au(111) on Mo₅Si₃(101) (W₅Si₃ structure)", "metal_structure": "L1₂", "model": "A clean film on a clean face, at 0 K. It is strained to a common cell with at least six of its atoms to a layer, and never to a smaller one or a multiple of that, even where the two lattices match, so it usually meets the face at many different sites. The work of adhesion is the work to part them, or twice the metal's surface energy if that is less. The contact angle follows from it by the Young–Dupré equation.", "method": "r²SCAN+rVV10 with PAW at 450 eV, in the DFT code. The learned potential PET-MAD searched for the face's reconstruction and the film's placing, and DFT relaxed the lowest that it found, with the ceramic's lower half held and the film's outer layers rigid. There is no dipole correction. Each material's crystal and surface energy, and an insulator's band edges, were calculated once beforehand, and aren't among this design's timed runs.", "check_against_measurements": {"summary": "No measurement of wetting was found for these crystals, so the values are unchecked. On insulating oxides and halides, the same method's changes were 0.73 J/m² off, against 0.84 for predicting none.", "properties": {}}, "known_limit": "The work to part is the strained film's, while the metal's surface energy is the unstrained one. The contact angle, the cap on the work of adhesion and any interface energy therefore mix the two, and may be biased where the strain changes the film's area by over 5%, as it does in this cell. The size of that bias wasn't calculated.", "warnings": ["The film is perfectly ordered, and none of its elements is let gather at a face. Its contact angle is only formal."], "work_of_adhesion_J_per_m2": 3.26, "work_to_part_J_per_m2": 3.31, "work_to_part_before_sides_relax_J_per_m2": 3.85, "work_to_part_by_PET_MAD_J_per_m2": 2.79, "given_back_as_sides_relax_J_per_m2": {"film": 0.44, "ceramic": 0.09}, "contact_angle_degrees": 0, "metal_surface_energy_J_per_m2": 1.63, "ceramic_surface_energy_mean_of_both_faces_J_per_m2": 2.74, "first_layer_above_highest_ceramic_atom_angstrom": 1.51, "first_layer_to_nearest_ceramic_atom": {"Au–Mo": {"least_angstrom": 2.67, "mean_angstrom": 2.78, "film_atoms": 4, "film_atoms_near_the_least": 4, "near_means_within_angstrom": 0.35}, "Au–Si": {"least_angstrom": 2.53, "mean_angstrom": 2.6, "film_atoms": 4, "film_atoms_near_the_least": 4, "near_means_within_angstrom": 0.35}, "Cu–Mo": {"least_angstrom": 2.54, "mean_angstrom": 2.68, "film_atoms": 12, "film_atoms_near_the_least": 12, "near_means_within_angstrom": 0.35}, "Cu–Si": {"least_angstrom": 2.38, "mean_angstrom": 2.78, "film_atoms": 12, "film_atoms_near_the_least": 8, "near_means_within_angstrom": 0.35}}, "in_the_top_angstrom_of_a_cell_of_the_bare_face": "4 Mo and 3 Si", "area_angstrom2": 103.9, "film_principal_strains": [0.0576, 0.027], "angle_as_laid_between_film_shortest_in_plane_bond_and_face_shortest_repeat_degrees": 19.0, "k_mesh": [3, 3, 1], "crystals": ["Mo₅Si₃ is indexed in I4/mcm, with a = 9.626 Å, c = 4.884 Å, as DFT relaxed it. It started from the Crystallography Open Database's entry 1537674, which PET-MAD relaxed first.", "Cu₃Au is indexed in Pm-3m, with a = 3.716 Å, as DFT relaxed it. It started from the Crystallography Open Database's entry 9013496, which PET-MAD relaxed first."], "structure_relaxed_by_PET_MAD": {"cell_angstrom": [[6.407, 7.184, 0.0], [-8.056, 7.184, 0.0], [0.0, 0.0, 26.532]], "elements": ["Mo", "Mo", "Si", "Si", "Mo", "Mo", "Mo", "Mo", "Si", "Si", "Mo", "Mo", "Si", "Si", "Mo", "Mo", "Mo", "Mo", "Si", "Si", "Mo", "Mo", "Mo", "Mo", "Si", "Si", "Mo", "Mo", "Si", "Si", "Mo", "Mo", "Mo", "Mo", "Si", "Si", "Mo", "Mo", "Mo", "Mo", "Si", "Si", "Mo", "Mo", "Si", "Si", "Mo", "Mo", "Mo", "Mo", "Si", "Si", "Mo", "Mo", "Mo", "Mo", "Si", "Si", "Mo", "Mo", "Si", "Si", "Mo", "Mo", "Cu", "Cu", "Cu", "Cu", "Cu", "Cu", "Cu", "Cu", "Cu", "Cu", "Cu", "Cu", "Au", "Au", "Au", "Au", "Cu", "Cu", "Cu", "Cu", "Cu", "Cu", "Cu", "Cu", "Cu", "Cu", "Cu", "Cu", "Au", "Au", "Au", "Au", "Cu", "Cu", "Cu", "Cu", "Cu", "Cu", "Cu", "Cu", "Cu", "Cu", "Cu", "Cu", "Au", "Au", "Au", "Au", "Cu", "Cu", "Cu", "Cu", "Cu", "Cu", "Cu", "Cu", "Cu", "Cu", "Cu", "Cu", "Au", "Au", "Au", "Au"], "positions_angstrom": [[0.215, 2.797, 5.5], [-0.61, 9.981, 5.5], [3.582, 5.387, 5.701], [-3.649, 5.387, 5.701], [5.658, 6.907, 6.023], [-1.574, 6.907, 6.023], [1.06, 5.315, 5.846], [0.235, 12.499, 5.846], [-2.97, 9.068, 5.702], [4.262, 9.068, 5.702], [-5.254, 10.18, 6.24], [1.978, 10.18, 6.24], [-6.472, 7.928, 6.118], [0.76, 7.928, 6.118], [-2.393, 11.458, 6.687], [-1.568, 4.274, 6.687], [-4.236, 7.41, 7.247], [2.996, 7.41, 7.247], [0.738, 3.684, 7.829], [-0.086, 10.868, 7.829], [-1.333, 8.668, 7.934], [-0.509, 1.484, 7.934], [0.332, 6.184, 8.036], [-6.899, 6.184, 8.036], [-3.673, 9.754, 8.097], [-2.848, 2.569, 8.097], [2.993, 4.809, 8.265], [-4.238, 4.809, 8.265], [4.981, 6.298, 8.513], [-2.25, 6.298, 8.513], [-6.049, 8.956, 8.852], [1.182, 8.956, 8.852], [-2.177, 11.307, 9.503], [-1.356, 4.134, 9.501], [2.081, 6.807, 9.914], [-5.136, 6.798, 9.896], [-3.131, 8.304, 10.126], [4.084, 8.304, 10.135], [-0.489, 6.914, 10.308], [-1.311, 14.098, 10.305], [-4.532, 10.495, 10.288], [2.683, 10.491, 10.307], [1.196, 4.43, 10.401], [0.371, 11.616, 10.415], [-0.062, 2.231, 10.545], [-0.886, 9.444, 10.637], [4.081, 5.714, 11.024], [-3.154, 5.705, 11.038], [-5.844, 8.81, 11.694], [1.357, 8.831, 11.768], [-1.756, 12.313, 12.123], [-0.972, 5.154, 12.224], [-2.974, 10.114, 12.271], [-2.147, 2.906, 12.258], [-1.223, 7.687, 12.524], [-0.405, 0.533, 12.527], [2.794, 4.06, 12.566], [-4.491, 4.049, 12.614], [1.344, 6.189, 12.495], [-5.856, 6.161, 12.488], [-3.796, 7.668, 12.67], [3.448, 7.682, 12.698], [0.404, 3.139, 12.917], [-0.493, 10.371, 13.137], [3.77, 18.128, 14.899], [-4.635, 19.969, 13.816], [0.659, 21.522, 14.785], [-0.645, 15.768, 14.666], [2.577, 20.046, 13.777], [1.455, 14.347, 14.796], [-1.383, 22.776, 14.66], [-2.981, 17.99, 14.786], [1.635, 16.852, 14.315], [1.031, 11.943, 14.795], [-2.139, 20.424, 14.562], [-3.215, 15.496, 14.75], [-1.291, 13.221, 14.67], [3.941, 15.487, 14.815], [-5.472, 17.016, 14.649], [0.061, 18.947, 14.851], [0.286, 13.22, 16.824], [-2.556, 22.148, 16.821], [-3.818, 16.775, 16.845], [1.656, 18.57, 16.77], [-1.703, 14.935, 16.8], [3.531, 16.736, 16.948], [-5.712, 18.525, 16.838], [-0.541, 20.42, 16.824], [-2.222, 12.336, 16.901], [2.937, 14.097, 16.81], [-6.323, 15.882, 16.823], [-1.184, 17.625, 16.711], [0.92, 15.957, 16.772], [-0.298, 10.466, 16.559], [-3.158, 19.51, 16.796], [-4.244, 14.046, 16.782], [-2.746, 13.816, 18.886], [2.471, 15.612, 18.886], [-6.774, 17.408, 18.886], [-1.557, 19.205, 18.886], [-0.732, 12.02, 18.886], [-3.571, 21.001, 18.886], [-4.76, 15.612, 18.886], [0.457, 17.408, 18.886], [-0.138, 14.714, 18.886], [5.08, 16.51, 18.886], [-4.166, 18.307, 18.886], [1.052, 20.103, 18.886], [3.066, 18.306, 18.887], [1.876, 12.918, 18.887], [-0.962, 21.899, 18.887], [-2.152, 16.51, 18.887], [4.607, 18.007, 21.032], [-4.639, 19.803, 21.032], [0.579, 21.599, 21.032], [-0.611, 16.211, 21.032], [2.593, 19.803, 21.032], [1.403, 14.415, 21.032], [-1.435, 23.395, 21.032], [-2.625, 18.007, 21.032], [1.998, 17.109, 21.032], [0.808, 11.721, 21.032], [-2.03, 20.701, 21.032], [-3.219, 15.313, 21.032], [-1.205, 13.517, 21.032], [4.012, 15.313, 21.032], [-5.233, 17.109, 21.032], [-0.016, 18.905, 21.032]]}, "structure_relaxed_by_DFT": {"cell_angstrom": [[6.407, 7.184, 0.0], [-8.056, 7.184, 0.0], [0.0, 0.0, 26.532]], "elements": ["Mo", "Mo", "Si", "Si", "Mo", "Mo", "Mo", "Mo", "Si", "Si", "Mo", "Mo", "Si", "Si", "Mo", "Mo", "Mo", "Mo", "Si", "Si", "Mo", "Mo", "Mo", "Mo", "Si", "Si", "Mo", "Mo", "Si", "Si", "Mo", "Mo", "Mo", "Mo", "Si", "Si", "Mo", "Mo", "Mo", "Mo", "Si", "Si", "Mo", "Mo", "Si", "Si", "Mo", "Mo", "Mo", "Mo", "Si", "Si", "Mo", "Mo", "Mo", "Mo", "Si", "Si", "Mo", "Mo", "Si", "Si", "Mo", "Mo", "Cu", "Cu", "Cu", "Cu", "Cu", "Cu", "Cu", "Cu", "Cu", "Cu", "Cu", "Cu", "Au", "Au", "Au", "Au", "Cu", "Cu", "Cu", "Cu", "Cu", "Cu", "Cu", "Cu", "Cu", "Cu", "Cu", "Cu", "Au", "Au", "Au", "Au", "Cu", "Cu", "Cu", "Cu", "Cu", "Cu", "Cu", "Cu", "Cu", "Cu", "Cu", "Cu", "Au", "Au", "Au", "Au", "Cu", "Cu", "Cu", "Cu", "Cu", "Cu", "Cu", "Cu", "Cu", "Cu", "Cu", "Cu", "Au", "Au", "Au", "Au"], "positions_angstrom": [[0.215, 2.797, 5.5], [-0.61, 9.981, 5.5], [3.582, 5.387, 5.701], [-3.649, 5.387, 5.701], [5.658, 6.907, 6.023], [-1.574, 6.907, 6.023], [1.06, 5.315, 5.846], [0.235, 12.499, 5.846], [-2.97, 9.068, 5.702], [4.262, 9.068, 5.702], [-5.254, 10.18, 6.24], [1.978, 10.18, 6.24], [-6.472, 7.928, 6.118], [0.76, 7.928, 6.118], [-2.393, 11.458, 6.687], [-1.568, 4.274, 6.687], [-4.236, 7.41, 7.247], [2.996, 7.41, 7.247], [0.738, 3.684, 7.829], [-0.086, 10.868, 7.829], [-1.333, 8.668, 7.934], [-0.509, 1.484, 7.934], [0.332, 6.184, 8.036], [-6.899, 6.184, 8.036], [-3.673, 9.754, 8.097], [-2.848, 2.569, 8.097], [2.993, 4.809, 8.265], [-4.238, 4.809, 8.265], [4.981, 6.298, 8.513], [-2.25, 6.298, 8.513], [-6.049, 8.956, 8.852], [1.182, 8.956, 8.852], [-2.182, 11.302, 9.511], [-1.359, 4.129, 9.508], [2.063, 6.797, 9.896], [-5.159, 6.788, 9.884], [-3.154, 8.281, 10.121], [4.06, 8.28, 10.124], [-0.492, 6.899, 10.314], [-1.315, 14.08, 10.311], [-4.534, 10.484, 10.286], [2.679, 10.482, 10.301], [1.187, 4.409, 10.379], [0.358, 11.591, 10.399], [-0.081, 2.208, 10.516], [-0.904, 9.425, 10.618], [4.064, 5.701, 11.031], [-3.17, 5.691, 11.045], [-5.84, 8.798, 11.689], [1.36, 8.82, 11.756], [-1.775, 12.345, 12.151], [-0.999, 5.188, 12.266], [-2.958, 10.128, 12.264], [-2.14, 2.924, 12.241], [-1.218, 7.707, 12.529], [-0.419, 0.556, 12.525], [2.798, 4.047, 12.56], [-4.475, 4.039, 12.6], [1.351, 6.166, 12.447], [-5.847, 6.141, 12.436], [-3.798, 7.672, 12.679], [3.446, 7.686, 12.708], [0.399, 3.192, 12.826], [-0.483, 10.401, 13.076], [3.85, 18.123, 14.858], [-4.638, 19.978, 13.853], [0.578, 21.51, 14.749], [-0.704, 15.905, 14.678], [2.562, 20.04, 13.803], [1.36, 14.374, 14.738], [-1.414, 22.856, 14.673], [-2.924, 17.95, 14.76], [1.66, 16.891, 14.318], [1.026, 11.951, 14.764], [-2.113, 20.47, 14.565], [-3.268, 15.45, 14.742], [-1.27, 13.29, 14.652], [3.899, 15.467, 14.798], [-5.459, 17.026, 14.607], [0.022, 18.917, 14.825], [0.277, 13.214, 16.791], [-2.577, 22.137, 16.783], [-3.833, 16.78, 16.794], [1.673, 18.568, 16.699], [-1.712, 14.927, 16.762], [3.518, 16.744, 16.897], [-5.726, 18.516, 16.789], [-0.555, 20.417, 16.78], [-2.228, 12.344, 16.849], [2.894, 14.069, 16.738], [-6.322, 15.892, 16.777], [-1.182, 17.64, 16.707], [0.92, 15.957, 16.736], [-0.319, 10.466, 16.502], [-3.189, 19.504, 16.74], [-4.268, 14.035, 16.724], [-2.752, 13.815, 18.82], [2.465, 15.611, 18.82], [-6.78, 17.407, 18.82], [-1.563, 19.203, 18.82], [-0.738, 12.019, 18.82], [-3.576, 20.999, 18.82], [-4.766, 15.611, 18.82], [0.451, 17.407, 18.82], [-0.143, 14.713, 18.82], [5.074, 16.509, 18.82], [-4.171, 18.305, 18.82], [1.046, 20.101, 18.82], [3.06, 18.305, 18.82], [1.871, 12.917, 18.82], [-0.968, 21.898, 18.82], [-2.157, 16.509, 18.82], [4.601, 18.006, 20.965], [-4.644, 19.802, 20.965], [0.573, 21.598, 20.965], [-0.616, 16.21, 20.965], [2.587, 19.802, 20.965], [1.398, 14.414, 20.965], [-1.441, 23.394, 20.965], [-2.63, 18.006, 20.965], [1.992, 17.108, 20.965], [0.803, 11.72, 20.965], [-2.036, 20.7, 20.965], [-3.225, 15.312, 20.965], [-1.211, 13.516, 20.965], [4.006, 15.312, 20.965], [-5.239, 17.108, 20.965], [-0.022, 18.904, 20.965]]}, "work_of_adhesion_is_capped": "The calculated work to part is larger than the metal's own work of cohesion, so the work of adhesion is the latter. The work to part is the interface's, and a margin of under about 0.1 J/m² doesn't settle which would break first.", "notes_on_the_results": {"warnings": ["The ceramic's top, from which the height is taken, is at its highest Mo, and 0.21 Å above the bare face's. Of the atoms in its outer 1 Å, 4 of 8 Mo have risen by 0.10 to 0.21 Å and 1 of 6 Si has sunk by 0.11 Å. The rest have kept their heights within 0.1 Å."]}, "run_times": ["search of a film's placings with PET-MAD (128 atoms): 93 s on 16 vCPUs (AMD EPYC).", "r²SCAN+rVV10 relaxation of a slab, 5 runs (64 to 128 atoms): 74 to 3,458 s each on 16 vCPUs (AMD EPYC, Intel Xeon)."]}